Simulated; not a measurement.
{"formula": "Ba5Nb3O3F20", "space_group": "P6_3/m", "property": "orbital make-up of the electronic states", "method": {"name": "r²SCAN, with Löwdin's projections of the states", "program": "our DFT code", "known_error": "In our tests on 61 crystals, our DFT code and VASP agreed within 0.05 eV on a centre and 1 point on a share nine times in ten, but another choice of orbitals often changes a share by 10 to 60% of itself, and typically moves a centre by 0.1 eV, or by 0.3 for an early metal's d and 0.7 for a metal's p."}, "notes": ["Our DFT code projects the states on free atoms' orbitals, made orthogonal by Löwdin's method, and our own script averages over energy, so counts and shares are approximate.", "A shell's centre is the mean energy of the middle 80% of its filled states, over all its element's atoms, and its marks are the means around their 10% and 90% points. Its count includes its share of the bonds, so a formally empty shell has one too.", "What a shell has below the lowest energy that is counted, as in the 2s bands of N, O and F, is left out, so its count can be short.", "Energies are from the valence-band top, and states are counted down to −12 eV, or −17 for Ba 5p. A shell may have gaps between its marks, so its centre is a mean and needn't be a level. Weight in a distant band can pull a mark far out, and the centre too.", "The shares of the highest filled and the lowest empty state are means over any states that are degenerate with them. Those within 0.3 eV can differ, since a flatter band nearby can outweigh that state.", "The rest of the states lies in shells that aren't named, such as most elements' outer s, or in no orbital, as between the atoms. Most metals' empty p shells aren't projected on, so their neighbours' counts and shares take in part of that weight.", "The empty d shell of Ba is projected on for the shares, and not for the counts.", "The d shell of Ba is wide enough to take in part of the neighbours' states, so its weight in the filled states can be too high.", "These states are calculated without spin–orbit coupling, which would split Ba 5p.", "The remaining notes are on the crystal's structure and ground state.", "Where the moments lie on non-metals, the gap in r²SCAN can be far narrower than a hybrid functional's.", "r²SCAN can choose the wrong magnetic order, or give one to a crystal that really has none."], "caution": "The crystal's structure or ground state is in some doubt; see the notes after the results.", "structure": {"cell": {"a": 11.837, "c": 7.898}, "sites": [["Ba", "2b", 0, 0, 0], ["Ba", "2c", "1/3", "2/3", 0.25], ["Ba", "6h", 0.4475, 0.0912, 0.25], ["Nb", "6h", 0.0462, 0.7177, 0.25], ["O", "6h", 0.418, 0.3064, 0.25], ["F", "4f", "1/3", "2/3", 0.6261], ["F", "6h", -0.0177, 0.8476, 0.25], ["F", "6h", 0.1581, 0.4067, 0.25], ["F", "12i", 0.0583, 0.7809, 0.0129], ["F", "12i", 0.1034, 0.6104, 0.0976]], "relaxed_in": "r²SCAN", "starting_structure": "a calculated one from the Materials Project"}, "values": {"filled_shells": {"Ba 5p": {"electrons_per_atom": 6.0, "centre_eV": -8.68, "lower_mark_eV": -8.8, "upper_mark_eV": -7.4}, "Nb 4d": {"electrons_per_atom": 2.3, "centre_eV": -2.9, "lower_mark_eV": -3.8, "upper_mark_eV": -0.4}, "O 2p": {"electrons_per_atom": 4.8, "centre_eV": -0.47, "lower_mark_eV": -2.7, "upper_mark_eV": 0.0}, "F 2p": {"electrons_per_atom": 5.6, "centre_eV": -1.9, "lower_mark_eV": -3.5, "upper_mark_eV": -0.6}}, "shares_within_0.3_eV_of_the_valence_band_top_percent": {"O 2p": 60, "F 2p": 31, "Nb 4d": 6, "Ba 5d": 1, "the rest": 3}, "shares_within_0.3_eV_of_the_conduction_band_bottom_percent": {"F 2p": 95, "Ba 5d": 2, "the rest": 3}, "shares_of_the_highest_filled_state_percent": {"O 2p": 62, "F 2p": 30, "Nb 4d": 6, "the rest": 1}, "shares_of_the_lowest_empty_state_percent": {"F 2p": 92, "Ba 5d": 5, "the rest": 3}, "other_spins_edge_below_the_valence_band_top_eV": 0.0, "other_spins_edge_above_the_conduction_band_bottom_eV": 4.53, "top_and_bottom_have_opposite_spins": false}, "ground_state": {"method": "r²SCAN", "program": "our DFT code", "energy_above_hull_meV_per_atom": 52, "magnetic_order": "ferromagnetic", "kind_of_order_is_decided_in_this_method": false}, "notes_on_the_results": {"notes": ["The highest energy at which Ba 5p holds most of the states is −8.45 eV, and the next band begins 3.75 eV above that.", "The remaining notes are on the crystal's structure and ground state.", "The magnetic order is undecided, since the lowest states are too close to rank with confidence.", "The gap depends on the order: in r²SCAN and on the same k-points, another state, with opposed spins and no net moment, has a gap that is 0.11 eV wider."]}, "run_times": {"this_property": ["Our DFT code, r²SCAN single point with density of states, 2 runs (62 atoms, 36 k-points, 252-point k-mesh for the density of states, spin-polarised): 4.5 to 4.8 min each on 16 vCPUs (AMD EPYC).", "Of these, the runs added for the analysis of the shells (methods run: r²SCAN) used 72 vCPU-minutes.", "Of these, the runs added for the analysis of the band edges (methods run: r²SCAN) used 77 vCPU-minutes.", "A calculation may also rest on runs that weren't added for it."]}}